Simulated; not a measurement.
{"formula": "Pt3Pb2Se2", "space_group": "Cmcm", "property": "band gap", "method": {"name": "HSE06, without phonons or spin–orbit coupling, but for the values that name the coupling", "program": "dft", "known_error": "In our tests HSE06 closed several narrow gaps, of up to 0.3 eV, and an optical one of 0.75 eV. A zero can also be false where the real crystal has a lower symmetry."}, "notes": ["The calculation keeps the crystal's symmetry, so it could miss a gap that needs orbitals or charges to order, or atoms to pair."], "structure": {"cell": {"a": 9.115, "b": 12.601, "c": 5.624}, "sites": [["Pt", "4c", 0, 0.1624, 0.25], ["Pt", "8e", 0.2753, 0, 0], ["Pb", "4c", 0, 0.3825, 0.25], ["Pb", "4c", 0, 0.8924, 0.25], ["Se", "8g", 0.2332, 0.6586, 0.25]], "relaxed_in": "r²SCAN", "starting_structure": "a calculated one from the Open Quantum Materials Database"}, "values": {"band_gap_eV": 0.0, "band_gap_with_spin_orbit_eV": 0.0}, "ground_state": {"method": "r²SCAN", "program": "dft", "energy_above_hull_meV_per_atom": 0, "band_gap_eV": 0.0, "band_gap_with_spin_orbit_eV": 0.0, "magnetic_order": "none"}, "notes_on_the_results": {"notes": ["When HSE06 is made self-consistent with spin–orbit coupling, there is still no gap."]}, "run_times": {"this_property": ["HSE06 single point with band energies (14 atoms, 54 k-points, bands at 8 k-points): 51 s on 16 vCPUs (AMD EPYC).", "HSE06 single point (14 atoms, 54 k-points): 38 s on 16 vCPUs (AMD EPYC).", "r²SCAN+SOC single point with band energies (14 atoms, 90 k-points, with a search for the band edges over many further k-points): 61 s on 16 vCPUs (AMD EPYC).", "HSE06+SOC single point with band energies (14 atoms, 54 k-points, bands at 5 k-points): 10 min on 16 vCPUs (Intel Xeon).", "Together these used 3.4 vCPU-hours."]}}